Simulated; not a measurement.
{"formula": "EuZr(BO3)2", "space_group": "R-3", "property": "refractive index and optical absorption", "method": {"name": "r²SCAN by independent particles, moved to HSE06's gap, without excitons, local fields, phonons or spin–orbit coupling", "program": "dft", "known_error": "We have no test on magnets, and in our tests on 54 other crystals with direct gaps over 1.2 eV, it missed the refractive index measured below the gap by 3% on average."}, "notes": ["The onsets share the error of HSE06's gap. In our tests on three rock-salt chalcogenides of divalent europium, HSE06's gap was 1 to 1.5 eV narrower than the measured one, and we have no test on its other compounds.", "Coordinates of k are in the reciprocal axes of the conventional cell.", "The remaining notes are on the crystal's structure and ground state.", "r²SCAN can make the volume of a compound of divalent Eu 5% too small.", "r²SCAN puts europium's filled 4f states too high, so the real gap may be much wider than r²SCAN's.", "r²SCAN can choose the wrong magnetic order, or give one to a crystal that really has none."], "caution": "Some of these results are doubtful; see the notes after them.", "structure": {"cell": {"a": 5.043, "c": 16.598}, "sites": [["Eu", "3a", 0, 0, 0], ["Zr", "3b", 0, 0, 0.5], ["B", "6c", 0, 0, 0.2406], ["O", "18f", 0.038, 0.4247, 0.9083]], "relaxed_in": "r²SCAN", "starting_structure": "a calculated one, made by putting other elements into a structure from the Materials Project or the Crystallography Open Database and relaxing it with the learned potential PET-OMat"}, "values": {"refractive_index_at_long_wavelengths": 1.86, "electronic_permittivity": 3.47, "refractive_index_at_589_nm": 1.96, "refractive_index_at_589_nm_by_polarisation": {"across c": 1.96, "along c": 1.98}, "birefringence_at_long_wavelengths": 0.024, "birefringence_at_589_nm": 0.018, "abbe_number": null, "onset_of_direct_absorption_at_1_per_μm_eV": 2.67, "onset_above_band_gap_eV": 0.01, "onset_of_direct_absorption_at_10_per_μm_eV": 2.83, "direct_absorption_at_589_nm_per_μm": 0, "efficiency_of_an_ideal_solar_cell_0.5_μm_thick_by_direct_absorption_percent": 8.1}, "ground_state": {"method": "r²SCAN", "program": "dft", "energy_above_hull_meV_per_atom": 0, "magnetic_order": "ferromagnetic", "kind_of_order_is_decided_in_this_method": false}, "notes_on_the_results": {"notes": ["Every transition is moved up by 1.98 eV, which makes the least direct gap 2.66 eV, as in HSE06. That is also its band gap.", "The transition across r²SCAN's least direct gap, at the zone-boundary point k = (0, 0.5, 1), is weak: its Kane energy 2|p|²/m is 0.04 eV, as a mean over polarisations. That is summed over the 2 transitions within about 0.03 eV of the lowest. No transition at that point up to 3.0 eV higher has a mean Kane energy of 1 eV.", "The polarisations' onsets lie close together: their spread, from where one reaches 1 per μm to where all do, is 0.01 eV.", "Up to 10 eV, the mean ε₂, smoothed by 0.1 eV, has 6 peaks, of which the lowest in energy and the most prominent are 3.1 at 3.1 eV, 0.82 at 5.0 eV, 2.9 at 7.9 eV and 3.7 at 8.7 eV.", "The mean index rises by 0.1859 from 656 to 486 nm, for an Abbe number of 5.2, which doesn't count, since the crystal absorbs at or near those wavelengths.", "Sunlight (AM1.5G) offers 4.4 mA/cm² above the band gap of 2.66 eV, of which a film 500 nm thick on a mirror, with no reflection at its front, absorbs 3.7. With only the radiative loss of a perfect absorber with that gap, a film's efficiency would be 8.1%. That is as uncertain as the absorption near the edge.", "The shift exceeds the gap that it corrects, so the strength of the absorption near the edge is uncertain. Where that absorption is strong, the index is uncertain too, even at long wavelengths. In a magnet one shift for all transitions is crude, and those within an ion's own shell, which colour many such crystals, are missing. r²SCAN misplaces the f levels of Eu, so the transitions from or to them are unreliable.", "The remaining notes are on the crystal's structure and ground state.", "The magnetic order is undecided, since the lowest states are too close to rank with confidence.", "The gap depends on the order: in r²SCAN and on the same k-points, another state, with opposed spins and no net moment, has a gap that is 0.06 eV wider."]}, "run_times": {"this_property": ["HSE06 single point (10 atoms, 4×4×4 k-mesh, spin-polarised): 11 s on 16 vCPUs (AMD EPYC).", "r²SCAN single point with independent-particle optics (10 atoms, 400 k-points, 85 bands, k·p interpolation between the k-points, spin-polarised): 21 s on 16 vCPUs (AMD EPYC).", "r²SCAN single point with independent-particle optics (10 atoms, 400 k-points, 1 k-point for the optics, 31 empty bands, spin-polarised): 19 s on 16 vCPUs (AMD EPYC).", "Together these used 14 vCPU-minutes."]}}